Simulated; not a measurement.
{"formula": "DyPtGe2", "space_group": "Immm", "property": "electric field gradients and quadrupole couplings", "method": {"name": "r²SCAN", "program": "our DFT code", "known_error": "These runs use's own PAW data, which differ from the ground state's."}, "notes": ["The gradients are for atoms at rest. Vzz is the tensor's principal value of largest size. A coupling is the size of eQVzz/h, for the isotope's tabulated quadrupole moment Q (Stone, IAEA, INDC(NDS)-0833, 2021). A site's number counts its element's sites in the structure's order.", "Spin–orbit coupling is left out, which can move the gradients at and beside Pt. In our tests it moved some heavy elements' by next to nothing, and Bi's in Bi₂Se₃ by over half.", "We haven't compared a gradient at Pt with measurement, so the known error doesn't cover it.", "In our tests on five metals of lanthanides with 4f in the core, each relaxed in both codes, our DFT code's and VASP's gradients at atoms other than the lanthanide and Pt differed by up to a quarter, and small ones and their asymmetries by more.", "Any hyperfine field from the 4f moments of Dy is left out.", "The remaining notes are on the crystal's structure and ground state.", "Dy is calculated as trivalent, with its 4f electrons held in the core, so their moment and levels are left out. Its PAW file is pslibrary's, regenerated with an added f projector that was set by agreement with VASP.", "The ground state's values with spin–orbit coupling are our DFT code's without it, plus the changes that VASP finds in r²SCAN, since our DFT code can't add it with our PAW files that hold 4f electrons in the core."], "caution": "Some of these results are doubtful; see the notes after them.", "values": {"sites": {"Dy1": {"Vzz_1e21_V_per_m2": null}, "Dy2": {"Vzz_1e21_V_per_m2": null}, "Pt": {"Vzz_1e21_V_per_m2": 6.43, "asymmetry": 0.88, "Vzz_axis": "towards a neighbouring Ge"}, "Ge1": {"Vzz_1e21_V_per_m2": -9.79, "asymmetry": 0.8, "isotope": "73Ge", "quadrupole_coupling_size_MHz": 46.4, "highest_NQR_line_MHz": 7.32}, "Ge2": {"Vzz_1e21_V_per_m2": 3.01, "asymmetry": 0.53, "isotope": "73Ge", "quadrupole_coupling_size_MHz": 14.2, "highest_NQR_line_MHz": 2.32}, "Ge3": {"Vzz_1e21_V_per_m2": 9.34, "asymmetry": 0.18, "isotope": "73Ge", "quadrupole_coupling_size_MHz": 44.3, "highest_NQR_line_MHz": 7.36}}}, "structure": {"cell": {"a": 4.311, "b": 8.686, "c": 16.407}, "sites": [["Dy", "4g", 0, 0.2375, 0], ["Dy", "4i", 0, 0, 0.2008], ["Pt", "8l", 0, 0.2476, 0.352], ["Ge", "4i", 0, 0, 0.4275], ["Ge", "4j", 0.5, 0, 0.0738], ["Ge", "8l", 0, 0.3496, 0.2015]], "relaxed_in": "r²SCAN", "starting_structure": "a measured one from the Crystallography Open Database"}, "ground_state": {"method": "r²SCAN", "program": "our DFT code", "energy_above_hull_meV_per_atom": 0, "magnetic_order_without_4f_moments": "none"}, "notes_on_the_results": {"notes": ["In 10²¹ V/m², Vzz comes out as +7.77 (asymmetry 0.26) at Dy1 and −4.62 (asymmetry 0.31) at Dy2. That isn't given as a value, since the 4f electrons are frozen as a round shell, which leaves out their own gradient.", "At Pt, a coarser mesh of k-points changes the gradient by 8%.", "By Löwdin's projections in our DFT code, Pt's d orbitals hold 8.92 electrons, and dxy + dx²−y² − (dxz + dyz)/2 − dz² is +0.05, with z along the axis of Vzz. These counts move charge from anions to cations, so they compare only between sites with like neighbours, and to about 0.03 electron. A positive imbalance makes Vzz more positive, but uneven p orbitals, which aren't counted, often outweigh it.", "The gradient at Pt is what is left of large parts that cancel.", "At Ge1, Ge2 and Ge3, a coarser mesh of k-points may change the gradient by up to a quarter, or by 0.04 × 10²¹ V/m² where it is small.", "Where the asymmetry is near 1, Vzz's sign and axis say little."]}, "run_times": {"this_property": ["Our DFT code, r²SCAN single point with electric field gradients (16 atoms, 648 k-points): 2.4 min on 4 vCPUs (Intel Xeon).", "Our DFT code, r²SCAN single point with electric field gradients on a coarser k-mesh as a check (16 atoms, 288 k-points): 2.4 min on 4 vCPUs (Intel Xeon).", "Our DFT code, r²SCAN single point (16 atoms, 288 k-points): 24 s on 16 vCPUs (AMD EPYC).", "Together these used 25 vCPU-minutes."]}}